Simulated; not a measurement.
{"subject": "Diffusion of one Cu adatom on Cu(111) with Zn in a quarter of its top layer", "series": ["Adatoms on Cu(111) with Zn in a quarter of its top layer, in which the adatom changes", "Cu adatoms on Cu(111), with a solute in a quarter of its top layer, in which the solute changes"], "substrate": "The cell has Cu₆₀Zn₄ and one adatom, in 10.07 × 10.07 Å at 60°, and is 21.7 Å high. It was cut from the fcc crystal (a = 3.561 Å in r²SCAN+rVV10), with close-packed rows along x, and its lowest 32 atoms are held. The added element's arrangement is a chosen model, p(2×2), and wasn't compared with others, such as mixed, clustered or misfitted ones. The clean slab was relaxed in each semilocal method, also from one random shake, which found nothing lower by over 0.02 eV. No other reconstruction was tried, whatever the real face does.", "method": {"r²SCAN+rVV10": "Plane-wave PAW in the DFT code, with a cutoff of 450 eV (the middle of a smooth one), 3 × 3 k-points centred on Γ, Gaussian smearing of 0.15 eV extrapolated to zero, and a dipole correction. Sites and saddles were run without spin, unless a test of each found a lower magnetic state. Each site and saddle is converged to 0.03 eV/Å on DFT's own forces, and each saddle's DFT curvature along its path is negative or nearly zero, unless a doubt says otherwise. Forces had an SCF tolerance of 1e-6 eV an atom, which is looser than the default. Each energy had the default, and the program's search for lower electronic states.", "PBEsol": "Converged in the same way at its own lattice constant (+0.1%), with a cutoff of 420 eV. Its points began at r²SCAN+rVV10's, and it had no search of its own for other sites or paths.", "RPBE": "Converged in the same way at its own lattice constant (+3.2%), with a cutoff of 420 eV. Its points began at r²SCAN+rVV10's, and it had no search of its own for other sites or paths.", "search": "The learned potential PET-MAD-S v1.6.0, corrected to this case's 9 r²SCAN+rVV10 points, proposed the structures. From 10 unlike places it found 2 sites and traced 1 path between sites, and 5 exchanges with one surface atom, of which DFT followed the lowest if it came within about 0.6 eV of the hops. Every energy here is DFT's, but which sites a saddle joins, and the stability of each point in other directions, rest on that corrected potential. An exchange that DFT didn't follow can still end far below the adatom's lowest site.", "left_out": "The energies have no zero-point or thermal part, and no spin–orbit coupling. The cell is neutral, and the surface has no defects but those named."}, "known_errors": ["No measurement on a strained, capped, alloyed or partly covered metal was compared. Against 87 measured barriers on flat faces, mostly of metals, r²SCAN+rVV10's median error is 26% (0.08 eV), more often too high than too low, which misses our mark of 20%. Between cases that share an adatom or a substrate and differ by over 0.1 eV, it has the right order in 169 of 186 pairs, with a mean error of 47% of the mean difference. The measurements have errors too, and those of different laboratories sometimes differ severalfold. On the 67 that all three have, the median errors are 25% in r²SCAN+rVV10, 26% in PBEsol and 19% in RPBE.", "Against 26 measured adsorption energies of metal atoms, nearly all on metals, r²SCAN+rVV10's median error is 26% (0.53 eV; always guessing the measured median gives 15%), and it binds too strongly in 21. That misses our mark of 10%.", "A harder search from other starts, begun on another potential, was made for 24 random cases of this sort. It changed none of 31 barriers by over 0.03 eV, and 2 more had a value in only one of the searches. Rearranged structures are only met by chance, and it met one over 0.1 eV below the usual search's lowest in 1 of those cases. In one its lowest site was 1.6 eV (20%) higher.", "In 15 random cases on flat metals, two more layers with a finer k-mesh and more vacuum changed barriers by a mean of 0.01 eV (2% of their mean size) and at most 0.03 eV, and adsorption energies by a mean of 0.04 eV (1% or less of their mean size) and at most 0.14 eV. In 1 case the larger cell gave no barrier. In one more the two cells' lowest sites were unlike structures, 2.8 eV apart.", "In 11 random cases on flat metals, a wider cell changed barriers by a mean of 0.01 eV (3% of their mean size) and at most 0.07 eV, and adsorption energies by a mean of 0.04 eV (1% of their mean size) and at most 0.11 eV. In one more the two cells' lowest sites were unlike structures, 1.1 eV apart."], "meanings": "An adsorption energy is from the clean slab and the free atom, and is negative where the atom binds. A barrier for hopping is the highest saddle on the lowest route that was found from the adatom's lowest site to a copy of it, less that site's energy. A structure counts as rearranged, and not as a site, if an atom of the slab has left its place, or if the adatom lies over 2 Å below where it would touch the slab from above (by covalent radii).", "energies_eV": {"barrier for hopping, in the easiest direction": {"r²SCAN+rVV10": 0.205, "PBEsol": 0.211, "RPBE": 0.185}, "adsorption energy": {"r²SCAN+rVV10": -3.115, "PBEsol": -3.068, "RPBE": -2.275}}, "agreement_between_methods": ["The barrier for hopping spans 0.026 eV among these 3 methods, or 13% of their mean size.", "The adsorption energy spans 0.840 eV among these 3 methods, or 30% of their mean size.", "They agree on the sign of each energy that more than one of them gives."], "rates_per_second": {"about": "At 25, 100, 250 and 400 °C, for crossing one copy of that saddle from the site that its barrier counts from, by transition-state theory with no tunnelling or recrossing. Every method takes r²SCAN+rVV10's prefactors, which treat the adatom alone, on a held slab, as a quantum harmonic oscillator. The prefactors haven't been checked against measurements, and an error of 0.1 eV in a barrier changes a rate 49-fold at 25 °C and 5.6-fold at 400 °C.", "hopping, in the easiest direction": {"prefactor": "1.9e12, 1.9e12, 1.9e12, 1.9e12 (from vibrations of 2.6, 2.6 and 5.7 THz at the site, and 3.6 and 5.8 THz across the saddle)", "r²SCAN+rVV10": "6.5e8, 3.2e9, 2.0e10, 5.6e10", "PBEsol": "5.2e8, 2.7e9, 1.8e10, 5.0e10", "RPBE": "1.4e9, 6.0e9, 3.1e10, 7.9e10", "fastest_over_slowest": "2.8, 2.2, 1.8, 1.6"}}, "routes_in_r²SCAN+rVV10": {"barrier for hopping, in the easiest direction": "Routes of this height span the whole plane. On the corrected potential one of them has 2 moves, of 2.9 and 2.9 Å, and advances by (-2.5, -4.4) Å."}, "sites_and_saddles_in_r²SCAN+rVV10": {"lowest site": {"place": "an hcp hollow (above an atom of the second layer)", "nearest_neighbours_A": "3 Cu at 2.36", "height_over_the_clean_slab's_outermost_atom_A": 1.69, "most_displaced_atom_of_the_slab": "Cu, by 0.03 Å", "adatom's_Bader_charge_e": 0.03, "adatom's_Hirshfeld_moment_muB": 0.0, "change_in_the_work_function_eV": -0.43, "atoms_around_the_adatom_A": "Cu 0.00 0.00 0.00; Cu 1.28 0.74 -1.83; Cu -1.28 0.74 -1.83; Cu 0.00 -1.48 -1.83; Zn 0.00 2.90 -1.67; Zn 2.51 -1.45 -1.67; Zn -2.51 -1.45 -1.67; Cu 0.00 0.00 -3.89"}, "saddle of the hop": {"energy_over_the_lowest_site_eV": 0.205, "place": "a bridge", "nearest_neighbours_A": "1 Cu at 2.27, 1 Zn at 2.33, 1 Cu at 2.72", "height_over_the_clean_slab's_outermost_atom_A": 1.7, "most_displaced_atom_of_the_slab": "Zn, by 0.13 Å", "adatom's_Bader_charge_e": 0.01, "adatom's_Hirshfeld_moment_muB": 0.0, "change_in_the_work_function_eV": -0.43, "adatom's_rough_share_of_the_motion_along_the_path": 0.98, "atoms_around_the_adatom_A": "Cu 0.00 0.00 0.00; Cu -1.20 0.04 -1.93; Zn 1.48 0.03 -1.79; Cu 0.14 -2.09 -1.74; Cu 0.13 2.16 -1.75; Cu -2.39 -2.16 -1.84; Cu -2.39 2.23 -1.84; Cu 2.68 -2.16 -1.85; Cu 2.68 2.23 -1.85; Cu 0.14 -0.69 -3.90; Zn -3.66 0.03 -1.70"}, "other site 1": {"energy_over_the_lowest_site_eV": 0.017, "place": "an fcc hollow (above no atom of the second layer)", "nearest_neighbours_A": "3 Cu at 2.35", "height_over_the_clean_slab's_outermost_atom_A": 1.68, "most_displaced_atom_of_the_slab": "Cu, by 0.03 Å", "adatom's_Bader_charge_e": 0.03, "adatom's_Hirshfeld_moment_muB": 0.0, "change_in_the_work_function_eV": -0.42, "atoms_around_the_adatom_A": "Cu 0.00 0.00 0.00; Cu 0.00 1.49 -1.82; Cu -1.29 -0.74 -1.82; Cu 1.29 -0.74 -1.82; Zn 2.51 1.45 -1.64; Zn -2.51 1.45 -1.65; Zn 0.00 -2.90 -1.65; Cu 1.26 0.73 -3.86; Cu -1.26 0.73 -3.86; Cu 0.00 -1.45 -3.86"}}, "clean_surface": {"work_function_eV": {"r²SCAN+rVV10": 4.82, "PBEsol": 4.79, "RPBE": 4.43}, "top_layer's_d_band_centre_from_the_Fermi_level_eV": {"r²SCAN+rVV10": {"Cu": -2.75, "Zn": -7.2}}}, "free_atom": {"moment_muB": {"r²SCAN+rVV10": 1.0, "PBEsol": 1.0, "RPBE": 1.0}}, "run_times": ["r²SCAN+rVV10 relaxation of a bulk metal in the DFT code (1 atoms): 8 s on 8 vCPUs (AMD EPYC).", "r²SCAN+rVV10 relaxation of a clean slab (64 atoms): 281 s on 16 vCPUs (AMD EPYC).", "search for sites and paths on the learned potential PET-MAD-S v1.6.0 (65 atoms): 428 s on 8 vCPUs (AMD EPYC).", "r²SCAN+rVV10 single points that steer the search in the DFT code, 2 runs (65 atoms): 39 to 170 s each on 16 vCPUs (AMD EPYC).", "search for sites and paths on the learned potential PET-MAD-S v1.6.0, corrected to the DFT points so far, 2 runs (65 atoms): 102 to 216 s each on 8 vCPUs (AMD EPYC).", "r²SCAN+rVV10 points that settle a minimum, and its search for lower states, in the DFT code, 2 runs (65 atoms): 406 to 472 s each on 16 vCPUs (AMD EPYC).", "r²SCAN+rVV10 points that settle a saddle, and its search for lower states, in the DFT code (65 atoms): 559 s on 16 vCPUs (AMD EPYC).", "r²SCAN+rVV10 single point of a clean slab, with the search for lower states, in the DFT code (64 atoms): 391 s on 16 vCPUs (AMD EPYC).", "r²SCAN+rVV10 states of a free atom in the DFT code (1 atoms): 31 s on 8 vCPUs (AMD EPYC).", "r²SCAN+rVV10 single points for the adatom's vibrations in the DFT code, 2 runs (65 atoms): 226 to 275 s each on 16 vCPUs (AMD EPYC).", "PBEsol relaxation of a bulk metal in the DFT code (1 atoms): 7 s on 8 vCPUs (AMD EPYC).", "PBEsol relaxation of a clean slab, 2 runs (64 atoms): 31 to 281 s each on 16 vCPUs (AMD EPYC).", "PBEsol single point of a clean slab, with the search for lower states, in the DFT code (64 atoms): 220 s on 16 vCPUs (Intel Xeon).", "PBEsol states of a free atom in the DFT code (1 atoms): 11 s on 8 vCPUs (AMD EPYC).", "PBEsol points that settle a minimum, and its search for lower states, in the DFT code, 2 runs (65 atoms): 202 to 241 s each on 16 vCPUs (AMD EPYC).", "PBEsol points that settle a saddle, and its search for lower states, in the DFT code (65 atoms): 255 s on 16 vCPUs (AMD EPYC).", "RPBE relaxation of a bulk metal in the DFT code (1 atoms): 6 s on 8 vCPUs (AMD EPYC).", "RPBE relaxation of a clean slab, 2 runs (64 atoms): 24 to 179 s each on 16 vCPUs (AMD EPYC).", "RPBE single point of a clean slab, with the search for lower states, in the DFT code (64 atoms): 260 s on 16 vCPUs (AMD EPYC).", "RPBE states of a free atom in the DFT code (1 atoms): 11 s on 8 vCPUs (AMD EPYC).", "RPBE points that settle a minimum, and its search for lower states, in the DFT code, 2 runs (65 atoms): 243 to 259 s each on 16 vCPUs (AMD EPYC).", "RPBE points that settle a saddle, and its search for lower states, in the DFT code (65 atoms): 284 s on 16 vCPUs (AMD EPYC)."]}